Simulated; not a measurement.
{"formula": "Na2AuAsI6", "space_group": "R3", "property": "Mössbauer parameters", "of": {"nucleus": "197Au"}, "method": {"name": "r²SCAN+rVV10", "program": "dft", "known_error": "Those of linear gold(I) were 11 to 38% too small, and those of square-planar gold(III) up to 1.9 mm/s off, most of all where the measured one is near zero."}, "notes": ["Spin–orbit coupling is left out, which can move the gradients at and beside Au and I. In our tests it moved some heavy elements' by next to nothing, and Bi's in Bi₂Se₃ by over half.", "The line was fitted to shifts from −1.47 to +2.45 mm/s, so one outside that range may be further off.", "The remaining notes are on the crystal's structure and ground state.", "In our tests on compounds of Rh, Ir, Pd, Pt or Au with oxygen or a halogen, the gap in r²SCAN+rVV10 was typically 30 to 50% narrower than HSE06's, which may itself be too wide.", "With spin–orbit coupling a gap in r²SCAN+rVV10 is usually too narrow, so it needn't be nearer the real one than the gap without."], "structure": {"cell": {"a": 7.719, "c": 20.526}, "sites": [["Na", "3a", 0, 0, 0], ["Na", "3a", 0, 0, 0.4812], ["Au", "3a", 0, 0, 0.2193], ["As", "3a", 0, 0, 0.7948], ["I", "9b", 0.0033, 0.6994, 0.89], ["I", "9b", 0.0511, 0.3478, 0.3886]], "relaxed_in": "r²SCAN+rVV10", "starting_structure": "a calculated one from the Alexandria database"}, "values": {"sites": {"Au": {"isomer_shift_mm_per_s": null, "quadrupole_splitting_mm_per_s": 4.31, "Vzz_1e21_V_per_m2": 40.6, "asymmetry": 0, "Vzz_axis": "along c"}}}, "ground_state": {"method": "r²SCAN+rVV10", "program": "dft", "energy_above_hull_meV_per_atom": 62, "magnetic_order": "none"}, "notes_on_the_results": {"notes": ["The parameters are for atoms at rest. Velocities are for the γ ray of 77.3 keV. The splitting has the sign of eQVzz, for the ground level's tabulated quadrupole moment Q of +547 mb (Stone, IAEA, INDC(NDS)-0833, 2021).", "At Au the isomer shift comes out as −1.84 mm/s.", "By Löwdin's projections in the DFT code, Au's d orbitals hold 9.86 electrons, and dxy + dx²−y² − (dxz + dyz)/2 − dz² is 0.00, with z along the axis of Vzz. These counts move charge from anions to cations, so they compare only between sites with like neighbours, and to about 0.03 electron. A positive imbalance makes Vzz more positive, but uneven p orbitals, which aren't counted, often outweigh it.", "The isomer shift is against a source in Pt, from the density at the nucleus by a straight line that is fitted to the measured shifts of 12 sites. It misses those by nearly a fifth of their range, so the shift isn't given as a value."]}, "run_times": {"this_property": ["r²SCAN+rVV10 single point with electric field gradients (10 atoms, 5×5×5 k-mesh): 46 s on 4 vCPUs (Intel Xeon).", "r²SCAN+rVV10 single point (10 atoms, 5×5×5 k-mesh): 73 s on 4 vCPUs (Intel Xeon).", "Together these used 7.9 vCPU-minutes."]}}